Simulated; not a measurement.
{"formula": "LiPuCl5", "space_group": "C2/c", "property": "effective masses", "method": {"name": "r²SCAN+rVV10 without spin–orbit coupling or phonons, as the bare bands' conductivity masses, averaged over each edge's carriers at 300 K", "program": "The DFT code and BoltzTraP2 26.3.1"}, "notes": ["A carrier's mass is the harmonic mean over directions.", "The distance to the next band is the least at one k-point, among the states within 0.1 eV of the edge.", "A density-of-states mass is that of one band with both spins which would hold as many carriers.", "The moments are held in their order, which a real crystal may have lost at 300 K. Another order, even of nearly the same energy, can halve or double a heavy mass.", "Values are capped at 50 mₑ. A heavier mass is only rough, and the interpolation's noise can make it far too light.", "In reality an actinide's 5f bands are much changed by spin–orbit coupling and by correlation, which are left out, so the figures for any edge that is made of them are only a rough guide.", "Coordinates of k are in the reciprocal axes of the conventional cell.", "The remaining notes are on the crystal's structure and ground state.", "A partly filled 5f shell has several states in r²SCAN, and a calculation can end in one that is up to 0.1 eV per atom above the lowest, with another gap and another ranking of the magnetic orders.", "r²SCAN puts the filled 5f levels of plutonium too high and the empty ones too low, so the real gap may be much wider than r²SCAN's, as it was by 1.5 to 2 eV in our tests of three dioxides.", "r²SCAN+rVV10 can choose the wrong magnetic order, or give one to a crystal that really has none."], "caution": "Some of these results are doubtful; see the notes after them.", "structure": {"cell": {"a": 10.284, "b": 8.85, "c": 9.936, "beta": 117.7}, "sites": [["Li", "4e", 0, 0.1457, 0.25], ["Pu", "4c", 0.25, 0.25, 0], ["Cl", "4e", 0, 0.6828, 0.25], ["Cl", "8f", 0.1144, 0.3154, 0.1532], ["Cl", "8f", 0.1661, -0.0262, 0.9773]], "relaxed_in": "r²SCAN+rVV10", "starting_structure": "a calculated one from the Alexandria database"}, "values": {"electron_mass_mₑ": 24, "electron_masses_by_direction_mₑ": {"at 7° from [101]": 12, "at 9° from [10−1]": 42, "along b": "over 50"}, "electron_density_of_states_mass_mₑ": 9.0, "effective_density_of_conduction_states_at_300_K_per_cm3": 6.8e+20, "conduction_bottom_at": "zone-boundary point k = (1, 0, 0)", "distance_to_the_next_conduction_band_of_its_spin_eV": 0.0, "distance_to_the_conduction_bottom_of_the_other_spin_eV": 1.1, "hole_mass_mₑ": 6.0, "hole_masses_by_direction_mₑ": {"at 10° from a": 3.2, "along b": 7.7, "at 10° from the normal to the ab plane": 18}, "hole_density_of_states_mass_mₑ": 4.1, "effective_density_of_valence_states_at_300_K_per_cm3": 2.1e+20, "valence_top_at": "Γ", "distance_to_the_next_valence_band_of_its_spin_eV": 0.0, "distance_to_the_valence_top_of_the_other_spin_eV": 0.65}, "ground_state": {"method": "r²SCAN+rVV10", "program": "dft", "energy_above_hull_meV_per_atom": 70, "magnetic_order": "ferromagnetic", "kind_of_order_is_decided_in_this_method": false}, "notes_on_the_results": {"notes": ["Electrons, whose edge lies at the zone-boundary point k = (1, 0, 0): 12.2 mₑ at 7° from [101], 41.5 at 9° from [10−1] and 54 along b, with a harmonic mean of 24.1. Their density-of-states mass, that of one band with both spins which would hold as many carriers as all their valleys do, is 9.00 mₑ. At the edge's own wavevector, the next band of its spin lies 0.15 eV higher. Among the states within 0.1 eV of the edge, that vertical distance falls to zero. The other spin's edge lies about 1.10 eV higher.", "HSE06 puts the valence top at zone-boundary point k = (1, 0, 0), so the holes' masses may differ from these.", "The gap of these bands, 1.05 eV, is well under HSE06's, 2.63, so their edges may be other states than the real ones, or have other shapes.", "The remaining notes are on the crystal's structure and ground state.", "The ground state's moments on plutonium are the spins alone, without the orbital moments that spin–orbit coupling brings. The real moments on plutonium, and their order, may be quite different, or they may vanish.", "The magnetic order is undecided, since the lowest states are too close to rank with confidence.", "The gap depends on the order: in r²SCAN+rVV10 and on the same k-points, another state, with opposed spins and no net moment, has a gap that is 0.08 eV wider."], "on_the_method": {"known_error": "We have no test on magnets or on bands as narrow as its electrons' and holes', whose masses depend strongly on the functional, and whose real carriers often hop as small polarons."}}, "run_times": {"this_property": ["r²SCAN+rVV10 single point with band energies, 5 runs (14 atoms, 120 k-points, spin-polarised): from 79 s (bands at 44 k-points) to 3.9 min (bands at 202 k-points) on 16 vCPUs, summing to 12 min.", "BoltzTraP2, band interpolation and Boltzmann transport (14 atoms, 12 bands, 499 irreducible k-points): 8 s on 4 vCPUs (AMD EPYC).", "Together these used 3.3 vCPU-hours."]}}